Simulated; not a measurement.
{"formula": "Cr2Mo3O12", "space_group": "Pbcn", "property": "magnetic ground state among collinear orders", "method": {"name": "r²SCAN+U (U = 1 eV on Cr and 2.7 eV on Mo)", "program": "dft", "known_error": "On oxides and halides with a U in our tests, it told rightly whether a magnet has a net moment or is an antiferromagnet in 158 of 184, missed measured ordered moments by 0.3 μB on average, and gave an order to 10 of 11 that really have none. Its competing phases and elements may have used one too. Put on one zero, their energies agreed within 0.13 meV per atom in nine of ten, but about one magnetic run in fifty ended in another state."}, "notes": ["The moments are spins alone, and a site's is that within a sphere whose radius is about 0.4 of its atom's shortest bond.", "In our tests on oxides, the gap in r²SCAN with a U missed measured ones by 0.5 eV on average, and was about as often too wide as too narrow."], "caution": "Some of these results are doubtful; see the notes after them.", "structure": {"cell": {"a": 12.721, "b": 9.224, "c": 9.3}, "sites": [["Cr", "8d", 0.1192, 0.2501, 0.0367], ["Mo", "4c", 0, 0.5233, 0.25], ["Mo", "8d", 0.1457, 0.1, 0.3779], ["O", "8d", 0.0223, 0.1759, 0.4192], ["O", "8d", 0.0604, 0.3688, 0.8822], ["O", "8d", 0.0969, 0.4112, 0.1719], ["O", "8d", 0.1412, 0.0895, 0.9032], ["O", "8d", 0.1755, 0.1331, 0.1953], ["O", "8d", 0.2411, 0.1771, 0.4917]], "relaxed_in": "r²SCAN+U (U = 1 eV on Cr and 2.7 eV on Mo)", "starting_structure": "a calculated one from the Materials Project"}, "values": {"magnetic_order": "antiferromagnetic", "kind_of_order_is_decided_in_this_method": true, "net_moment_μB_per_formula_unit": 0.0, "site_moments_μB": {"Cr": [2.36, -2.36]}, "list_of_orders": [{"order": "the ground state's order (spins opposed in none of the Cr–Cr pairs at 4.99 Å, all at 5.56 Å, none at 5.69 Å and all at 5.72 Å)", "energy_meV_per_magnetic_atom": -9.0}, {"order": "spins opposed in none of the Cr–Cr pairs at 4.99 Å, all at 5.56 Å, all at 5.69 Å and none at 5.72 Å", "energy_meV_per_magnetic_atom": -6.8}, {"order": "spins opposed in 1/4 of the Cr–Cr pairs at 4.99 Å, 3/4 at 5.56 Å, 1/4 at 5.69 Å and 3/4 at 5.72 Å", "energy_meV_per_magnetic_atom": -6.5}, {"order": "spins opposed in all of the Cr–Cr pairs at 4.99 Å, none at 5.56 Å, all at 5.69 Å and none at 5.72 Å", "energy_meV_per_magnetic_atom": -6.4}, {"order": "parallel spins", "energy_meV_per_magnetic_atom": 0}]}, "ground_state": {"method": "r²SCAN+U", "program": "dft", "energy_above_hull_meV_per_atom": 0}, "notes_on_the_results": {"notes": ["By their coarse meshes of k-points, the list's energies can be several meV off.", "Spins are parallel out to 4.99 Å, and opposed in all of the Cr–Cr pairs at 5.56 Å and in none at 5.69 Å. The spins form (110) layers 1.8 to 2.0 Å apart, two up and two down.", "This is the lowest state found from 31 collinear starts. The list's distances and energies, per Cr, are from rougher runs with fewer k-points, on the structure relaxed from parallel spins. With the full k-points, and relaxed only where that promised a gain, this state lies 9.0 meV per Cr below parallel spins. Relaxing this order promised next to no gain, so its structure is the one to which the parallel start relaxed. The list leaves out further states, from −6.3 up."]}}